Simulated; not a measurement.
{"formula": "CaLa2S4", "space_group": "I-42d", "property": "orbital make-up of the electronic states", "method": {"name": "r²SCAN, with Löwdin's projections of the states", "program": "our DFT code", "known_error": "In our tests on 61 crystals, our DFT code and VASP agreed within 0.05 eV on a centre and 1 point on a share nine times in ten, but another choice of orbitals often changes a share by 10 to 60% of itself, and typically moves a centre by 0.1 eV, or by 0.3 for an early metal's d and 0.7 for a metal's p."}, "notes": ["Our DFT code projects the states on free atoms' orbitals, made orthogonal by Löwdin's method, and our own script averages over energy, so counts and shares are approximate.", "A shell's centre is the mean energy of the middle 80% of its filled states, over all its element's atoms, and its marks are the means around their 10% and 90% points. Its count includes its share of the bonds, so a formally empty shell has one too.", "Energies are from the valence-band top, and states are counted down to −12 eV, or −17 for La 5d and S 3p. A shell may have gaps between its marks, so its centre is a mean and needn't be a level. Weight in a distant band can pull a mark far out, and the centre too.", "The shares of the highest filled and the lowest empty state are means over any states that are degenerate with them. Those within 0.3 eV can differ, since a flatter band nearby can outweigh that state.", "The rest of the states lies in shells that aren't named, such as most elements' outer s, or in no orbital, as between the atoms. Most metals' empty p shells aren't projected on, so their neighbours' counts and shares take in part of that weight.", "The empty d shell of Ca is projected on for the shares, and not for the counts.", "The d shells of Ca and La are wide enough to take in part of the neighbours' states, so their weight in the filled states can be too high.", "The f shell of La is empty in the free atom, so its count is mixed in from other states, and its weight in the filled states depends much on the projection.", "r²SCAN puts the empty f levels of La too low, so their share of the lowest empty states can be too high.", "The remaining notes are on the crystal's structure and ground state.", "The gap in r²SCAN is typically 20 to 30% too narrow, by our tests."], "values": {"filled_shells": {"La 5d": {"electrons_per_atom": 1.8, "centre_eV": null, "lower_mark_eV": null, "upper_mark_eV": -0.9}, "La 4f": {"electrons_per_atom": 0.2, "centre_eV": -1.28, "lower_mark_eV": -4.7, "upper_mark_eV": -0.3}, "S 3p": {"electrons_per_atom": 4.9, "centre_eV": -1.76, "lower_mark_eV": -3.1, "upper_mark_eV": -0.5}}, "shares_within_0.3_eV_of_the_valence_band_top_percent": {"S 3p": 87, "La 4f": 4, "La 5d": 4, "Ca 3d": 2, "the rest": 3}, "shares_within_0.3_eV_of_the_conduction_band_bottom_percent": {"La 5d": 58, "La 4f": 21, "Ca 3d": 9, "S 3p": 5, "the rest": 7}, "shares_of_the_highest_filled_state_percent": {"S 3p": 89, "La 4f": 4, "La 5d": 2, "Ca 3d": 2, "the rest": 3}, "shares_of_the_lowest_empty_state_percent": {"La 5d": 68, "Ca 3d": 11, "La 4f": 10, "S 3p": 6, "the rest": 6}}, "structure": {"cell": {"a": 8.686, "c": 8.749}, "sites": [["Ca", "4a", 0, 0, 0], ["La", "8d", 0.3689, 0.25, 0.125], ["S", "16e", 0.0721, 0.181, 0.3041]], "relaxed_in": "r²SCAN", "starting_structure": "a calculated one from the Materials Project"}, "ground_state": {"method": "r²SCAN", "program": "our DFT code", "energy_above_hull_meV_per_atom": 14, "magnetic_order": "none"}, "notes_on_the_results": {"notes": ["Part of La 5d lies far down, among the s bands, which pull its lower mark down to −11.3 eV, and can pull its centre too, which comes out at −3.21 eV, so neither is given as a value."]}, "run_times": {"this_property": ["Our DFT code, r²SCAN single point with density of states, 2 runs (14 atoms, 4×4×4 k-mesh, 9×9×9 k-mesh for the density of states): 28 to 29 s each on 16 vCPUs (AMD EPYC).", "Of these, the runs added for the analysis of the shells (methods run: r²SCAN) used 7.7 vCPU-minutes.", "Of these, the runs added for the analysis of the band edges (methods run: r²SCAN) used 7.5 vCPU-minutes.", "A calculation may also rest on runs that weren't added for it."]}}